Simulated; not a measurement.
{"formula": "CaMgO2", "space_group": "Pmmn", "property": "electronic permittivity and Born charges", "method": {"name": "HSE06 perturbation theory, with the ions held, on the structure from r²SCAN", "program": "dft", "known_error": "In our tests of HSE06 on 19 crystals without moments, the electronic permittivity was typically 2% from the measured one, and at worst 35% too low."}, "notes": ["The indices and the reflectance, at normal incidence, hold well below the gap and above the vibrations, and the polarisability is by Clausius and Mossotti's relation. A single permittivity is a mean over directions, and the single index and the reflectance follow from the mean electronic permittivity. The principal indices are listed lowest first, and the birefringence is their spread.", "Tensors have x along a and y in the plane of a and b, and a Born tensor is that of the atom at its site's listed position, with a row for each direction of the field. An element's sites are numbered in the structure's order.", "The structure's stability wasn't tested in HSE06.", "The remaining notes are on the crystal's structure and ground state.", "The gap in r²SCAN is typically 20 to 30% too narrow, by our tests."], "structure": {"origin_choice": 2, "cell": {"a": 3.148, "b": 4.598, "c": 6.398}, "sites": [["Ca", "2a", 0.25, 0.25, 0.1347], ["Mg", "2a", 0.25, 0.25, 0.6162], ["O", "2b", 0.25, 0.75, 0.147], ["O", "2b", 0.25, 0.75, 0.6022]], "relaxed_in": "r²SCAN", "starting_structure": "a calculated one from the Open Quantum Materials Database"}, "values": {"electronic_permittivity": 3.26, "refractive_index": 1.81, "principal_refractive_indices": [1.797, 1.801, 1.817], "birefringence": 0.019, "reflectance_below_the_gap": 0.082, "electronic_polarisability_Å3_per_formula_unit": 4.75, "electronic_permittivity_tensor": [[3.23, 0, 0], [0, 3.3, 0], [0, 0, 3.25]], "born_charges_e": [{"site": "Ca", "mean": 2.3, "tensor": [[2.26, 0, 0], [0, 2.36, 0], [0, 0, 2.29]]}, {"site": "Mg", "mean": 2.07, "tensor": [[2.06, 0, 0], [0, 2.07, 0], [0, 0, 2.09]]}, {"site": "O1", "mean": -2.22, "tensor": [[-2.14, 0, 0], [0, -2.37, 0], [0, 0, -2.15]]}, {"site": "O2", "mean": -2.15, "tensor": [[-2.17, 0, 0], [0, -2.06, 0], [0, 0, -2.23]]}]}, "ground_state": {"method": "r²SCAN", "program": "dft", "energy_above_hull_meV_per_atom": 95, "magnetic_order": "none"}, "run_times": {"this_property": ["HSE06 single point (8 atoms, 36 k-points): 11 s on 16 vCPUs (AMD EPYC).", "HSE06 DFPT permittivity and Born charges with their ground state (8 atoms, 36 k-points, 144-point k-mesh for the field's response in a reduced basis, 360-point k-mesh for the sum of the electric susceptibility, 24-point k-mesh for the exact exchange in that response): 8.1 min on 16 vCPUs (AMD EPYC).", "Together these used 2.2 vCPU-hours."]}}